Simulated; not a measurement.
{"formula": "CdGeAsP", "space_group": "Cc", "property": "point defect", "of": {"defect": "In on Cd's site"}, "method": {"name": "r²SCAN supercell at one k-point, searched from several starting structures in PBEsol, corrected for its size, and set against HSE06's band edges", "program": "VASP 6.6.1, with our DFT code for the band edges and the permittivity, and pydefect 0.10.1 for the correction", "known_error": "Twenty donors' levels were 0.15 eV from measured ones on average, but the seven deeper than 0.1 eV were 0.4 off and the worst 1.4; formation energies were 0.5 eV off for Schottky and Frenkel pairs, nearly all in halides, and a like calculation of neutral oxygen vacancies was 0.8 eV off."}, "notes": ["Charges from +1 to −1 were calculated, in a supercell of 48 atoms whose images lie 10.8 Å apart. There, at one mean-value k-point, away from Γ, VASP relaxed eight defect structures with PBEsol, and then, with r²SCAN, the best at each charge that the defect held. A relaxation stops, often at its first step in the second functional, once it is predicted to gain under 4 meV more in the first or 8 meV in the second, and that gain is counted. One that runs out of steps may have up to 50 meV left. The size correction (after Kumagai and Oba) uses a static permittivity of 14.8 to 14.9 by axis.", "Only the nearest neighbours are listed, so longer bonds may be left out."], "caution": "Some of these results are doubtful; see the notes after them.", "values": {"host_band_gap_eV": 1.03, "stable_charges": [1, 0], "further_charges_may_be_stable": true, "transition_levels": [{"charges": "+1/0", "above_valence_band_eV": 1.02, "below_conduction_band_eV": 0.01, "kind": "shallow donor"}], "formation_energy_with_fermi_level_at_valence_band_top_eV": {"+1": -0.29, "0": 0.73}, "formation_energy_with_fermi_level_in_mid_gap_eV": 0.22, "growth_for_these_energies": {"favours_the_defect": "most", "chemical_potentials_from_elements_at_0_K_eV": {"In": -0.66, "Cd": -0.36}, "in_equilibrium_with": ["solid CdGeP₂ from the Materials Project", "solid GeAs from the Materials Project", "solid InAs from the Materials Project"]}}, "structure": {"cell": {"a": 8.302, "b": 8.304, "c": 6.871, "beta": 126.49}, "sites": [["Cd", "4a", 0, 0.1343, 0], ["Ge", "4a", 0.0128, 0.3795, 0.5005], ["As", "4a", 0.1481, 0.1378, 0.7493], ["P", "4a", 0.1182, 0.3931, 0.2513]], "relaxed_in": "r²SCAN", "starting_structure": "a calculated one from the Open Quantum Materials Database"}, "ground_state": {"method": "r²SCAN", "program": "our DFT code", "energy_above_hull_meV_per_atom": 3, "magnetic_order": "none"}, "notes_on_the_results": {"notes": ["Aligned by the mean electrostatic potential, HSE06's valence-band top lies 0.21 eV below r²SCAN's, and its conduction-band bottom 0.17 eV above r²SCAN's, whose gap is 0.65 eV with the supercell's settings. Unless it is said below, a deep level stays put while those edges move, so its depth changes by that edge's shift.", "The level (+1/0) is shallow: no deeper state of its electron was found by a search that began in PBEsol, and a hydrogen-like model with a calculated band mass of 0.083 free-electron masses binds it by under 0.01 eV.", "At a charge of +1, it has 2 P at 2.57 Å and 2 As at 2.64 Å, where Cd had 2 P at 2.56 Å and 2 As at 2.65 Å.", "These energies put the crystal 3 meV per atom above its competing phases of other formulas, which is within the functional's error, so it is taken as level with them, which narrows the chemical potentials' range or fixes them.", "At a charge of −1 the extra electrons spread widely from each of the search's usual starting structures that settled in PBEsol, whose conduction band lies too low. So four distorted starting structures were relaxed again at a k-point where that band lies 0.54 eV higher. The lowest structure that kept those electrons localised gave no such state back at the usual k-point, with its atoms held. A DX centre isn't ruled out.", "With the Fermi level less than 0.29 eV above the valence-band top its energy is below zero, so it would form until it had pushed the Fermi level back.", "The remaining notes are on the crystal's structure and ground state.", "At its size, the gap in r²SCAN is typically 20 to 40% too narrow, by our tests, and can be under half the real one."]}, "run_times": {"this_property": ["Our DFT code, r²SCAN single point (8 atoms, 60 k-points): 8 s on 4 vCPUs (AMD EPYC).", "Our DFT code, HSE06 single point with band energies (8 atoms, 75 k-points, bands at 3 k-points): 78 s on 16 vCPUs (AMD EPYC).", "Our DFT code, r²SCAN single point with band energies (8 atoms, 5×5×5 k-mesh, bands at 4 k-points): 14 s on 4 vCPUs (AMD EPYC).", "Our DFT code, r²SCAN DFPT Γ-point phonons, permittivity and Born charges with their ground state (8 atoms, 200 k-points, further k-points of its own for the field's response): 4.7 min on 16 vCPUs (AMD EPYC).", "pydefect, finite-size charge corrections, 8 runs: 2 to 3 s each on 4 vCPUs (AMD EPYC), summing to 20 s.", "Its runs, timed or not, include those on the perfect crystal, and any on an element, but not those behind its hull of competing phases."]}}